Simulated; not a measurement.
{"formula": "La3Pd7Si4", "space_group": "C2/m", "property": "electric field gradients and quadrupole couplings", "method": {"name": "r²SCAN", "program": "our DFT code", "known_error": "In our tests on 74 crystals, 83 quadrupole couplings of various elements lay typically 10% from the measured ones, and within 25% four times in five, though small ones can be far off."}, "notes": ["The gradients are for atoms at rest. Vzz is the tensor's principal value of largest size. A coupling is the size of eQVzz/h, for the isotope's tabulated quadrupole moment Q (Stone, IAEA, INDC(NDS)-0833, 2021). A site's number counts its element's sites in the structure's order."], "caution": "Some of these results are doubtful; see the notes after them.", "values": {"sites": {"La1": {"Vzz_1e21_V_per_m2": -13.0, "asymmetry": 0.19, "Vzz_axis": "at 46° to its shortest bond (to Si)", "isotope": "139La", "quadrupole_coupling_size_MHz": 64.8, "highest_NQR_line_MHz": 13.8}, "La2": {"Vzz_1e21_V_per_m2": 9.39, "asymmetry": 0.31, "Vzz_axis": "at 51° to its shortest bond (to Pd)", "isotope": "139La", "quadrupole_coupling_size_MHz": 46.8, "highest_NQR_line_MHz": 9.93}, "Pd1": {"Vzz_1e21_V_per_m2": -14.8, "asymmetry": 0.05, "isotope": "105Pd", "quadrupole_coupling_size_MHz": 237, "highest_NQR_line_MHz": 71.0}, "Pd2": {"Vzz_1e21_V_per_m2": 5.3, "asymmetry": 0.61, "isotope": "105Pd", "quadrupole_coupling_size_MHz": 84.6, "highest_NQR_line_MHz": 23.9}, "Pd3": {"Vzz_1e21_V_per_m2": 4.25, "asymmetry": 0.66, "isotope": "105Pd", "quadrupole_coupling_size_MHz": 67.9, "highest_NQR_line_MHz": 19.0}, "Pd4": {"Vzz_1e21_V_per_m2": -5.42, "asymmetry": 0.18, "isotope": "105Pd", "quadrupole_coupling_size_MHz": 86.4, "highest_NQR_line_MHz": 25.8}, "Si1": {"Vzz_1e21_V_per_m2": -1.59, "asymmetry": 0.52}, "Si2": {"Vzz_1e21_V_per_m2": 1.08, "asymmetry": 0.21}}}, "structure": {"cell": {"a": 16.108, "b": 4.124, "c": 9.743, "beta": 126.61}, "sites": [["La", "2a", 0, 0, 0], ["La", "4i", 0.3257, 0, 0.3279], ["Pd", "2c", 0, 0, 0.5], ["Pd", "4i", 0.1722, 0, 0.4217], ["Pd", "4i", 0.3046, 0, 0.9657], ["Pd", "4i", 0.4935, 0, 0.7307], ["Si", "4i", 0.1094, 0, 0.8278], ["Si", "4i", 0.3349, 0, 0.7191]], "relaxed_in": "r²SCAN", "starting_structure": "a calculated one from the Alexandria database"}, "ground_state": {"method": "r²SCAN", "program": "our DFT code", "energy_above_hull_meV_per_atom": 66, "magnetic_order": "none"}, "notes_on_the_results": {"notes": ["The gradient at Pd1, Pd2, Pd3 and Pd4 is what is left of large parts that cancel. In our repeats of gradients over 0.3 × 10²¹ V/m² that passed our other checks, our DFT code's and VASP's sizes differed by over a quarter at 3 of 36 sites of Pd and 12 of 55 of Pt.", "At Pd1, Pd2, Pd3, Pd4, Si1 and Si2, a coarser mesh of k-points may change the gradient by up to a quarter, or by 0.04 × 10²¹ V/m² where it is small."]}, "run_times": {"this_property": ["Our DFT code, r²SCAN single point with electric field gradients, 2 runs (14 atoms): 24 s (375 k-points) and 27 s (768 k-points) on 16 vCPUs."]}}